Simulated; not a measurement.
{"formula": "SrHgO2", "space_group": "R-3m", "property": "large polarons", "method": {"name": "r²SCAN, by Fröhlich's model and Feynman's solution of it, from the band masses, the Born charges and the vibrations at Γ", "program": "dft", "known_error": "In our tests on six simple semiconductors and halides, the electrons' coupling lay within 20% of the value that follows from measurements in five (listed by Devreese, arXiv:cond-mat/0004497) and was half of it in CuCl (whose measured phonon we took from memory), and holes, edges of d or f bands and compounds of Pb, Bi or Po weren't tested."}, "notes": ["Spin–orbit coupling is left out. Where an edge is made of the levels of Hg, other than s levels, it can change that carrier's mass severalfold, and the other values change with the mass.", "Masses are in electron masses, at the polar phonons' energy from each band edge, and α is the Fröhlich coupling. The model leaves out short-range forces, which can trap a carrier whatever its α.", "Here k is in the reciprocal vectors of the cell that is given.", "The remaining notes are on the crystal's structure and ground state.", "A measured crystal that otherwise matches it is reported with a distortion to a lower symmetry, which the calculated one lacks.", "The gap in r²SCAN is typically 20 to 30% too narrow, by our tests."], "values": {"electron_frohlich_coupling": 2.03, "electron_polaron_binding_meV": 91, "electron_polaron_mass_m_e": 0.9, "hole_frohlich_coupling": 3.28, "hole_polaron_binding_meV": 149, "hole_polaron_mass_m_e": 3.8, "mean_longitudinal_polar_phonon_meV": 44}, "structure": {"cell": {"a": 3.834, "c": 19.059}, "sites": [["Sr", "3a", 0, 0, 0], ["Hg", "3b", 0, 0, 0.5], ["O", "6c", 0, 0, 0.3969]], "relaxed_in": "r²SCAN", "starting_structure": "a measured one from the Crystallography Open Database"}, "ground_state": {"method": "r²SCAN", "program": "dft", "energy_above_hull_meV_per_atom": 0, "magnetic_order": "none"}, "notes_on_the_results": {"notes": ["ε∞ is 3.55 and ε₀ is 6.87, and 1/ε∞ − 1/ε₀, as a mean over directions, is 0.138. The longitudinal polar modes that screen most lie between 23 and 86 meV. One mean stands for them only roughly.", "Electrons, at Γ: the conductivity mass is 0.60, and α uses ⟨√m⟩² = 0.64. Summed over the polar modes, α is 2.03, and with a mean phonon of 43 meV the length √(ħ/2mω) is 11.7 Å. The polaron is bound by 90.8 meV, and its mass is 0.90.", "Holes, at the zone-boundary point k = (0, 0, 1.5): the conductivity mass is 1.6, and α uses ⟨√m⟩² = 1.6, over 2 bands. Summed over the polar modes, α is 3.28, and with a mean phonon of 43 meV the length √(ħ/2mω) is 7.3 Å. The polaron is bound by 149 meV, and its mass is 3.8. With the band's anisotropy, the coupling is taken to add to the polaron's mass as α = 3.77 would in a round band. The bands' mixing, which is left out, would make the polaron heavier. By direction and band, the masses run from about 0.77 to 5.4 or more, so one mass stands for them only roughly.", "The remaining notes are on the crystal's structure and ground state.", "The crystal's relaxation began in space group P3_221 with 12 atoms in the primitive cell, and ended within 0.03 Å of the higher symmetry of space group R-3m."]}, "run_times": {"this_property": ["r²SCAN DFPT Γ-point phonons, permittivity and Born charges with their ground state (4 atoms, 108 k-points, further k-points of its own for the field's response): 31 s on 4 vCPUs (Intel Xeon).", "r²SCAN single point with band energies, 3 runs (4 atoms, 108 k-points): from 6 s (bands at 1 k-point) to 9 s (bands at 56 k-points) on 4 vCPUs (Intel Xeon), summing to 24 s.", "Together these used 3.7 vCPU-minutes."]}}